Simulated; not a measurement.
{"formula": "FeCoIr4", "space_group": "Cmc2_1", "property": "orbital make-up of the electronic states", "method": {"name": "r²SCAN, with Löwdin's projections of the states", "program": "our DFT code", "known_error": "In our tests on 61 crystals, our DFT code and VASP agreed within 0.05 eV on a centre and 1 point on a share nine times in ten, but another choice of orbitals often changes a share by 10 to 60% of itself, and typically moves a centre by 0.1 eV, or by 0.3 for an early metal's d and 0.7 for a metal's p."}, "notes": ["Our DFT code projects the states on free atoms' orbitals, made orthogonal by Löwdin's method, and our own script averages over energy, so counts and shares are approximate.", "A shell's centre is the mean energy of the middle 80% of its filled states, over all its element's atoms, and its marks are the means around their 10% and 90% points. Its count includes its share of the bonds, so a formally empty shell has one too.", "Energies are from the Fermi level, and states are counted down to −12 eV. A shell may have gaps between its marks, so its centre is a mean and needn't be a level. Weight in a distant band can pull a mark far out, and the centre too.", "Densities of states are of both spins, and are converged to about 5%, except beside narrow peaks and in dips. Those at the Fermi level are averaged over about 0.1 eV, so beside a steep edge they take in its tail.", "The rest of the states lies in shells that aren't named, such as most elements' outer s, or in no orbital, as between the atoms. Most metals' empty p shells aren't projected on, so their neighbours' counts and shares take in part of that weight.", "These states are calculated without spin–orbit coupling, which would split Ir 5d.", "The remaining notes are on the crystal's structure and ground state.", "r²SCAN puts the magnetic metals Cr, Fe and Co too low in energy beside many of their compounds, so one that has been made can seem unstable, most of all where that element is among its competing phases.", "r²SCAN can give a metal moments that are too large, or that the real one lacks, and can choose the wrong order."], "values": {"filled_shells": {"Fe 3d": {"electrons_per_atom": 6.5, "centre_eV": -3.42, "lower_mark_eV": -5.6, "upper_mark_eV": -0.9}, "Co 3d": {"electrons_per_atom": 7.7, "centre_eV": -2.54, "lower_mark_eV": -4.9, "upper_mark_eV": -0.6}, "Ir 5d": {"electrons_per_atom": 7.9, "centre_eV": -3.78, "lower_mark_eV": -6.6, "upper_mark_eV": -0.9}}, "states_at_the_fermi_level_per_eV_per_atom": 0.99, "mean_states_per_eV_per_atom_in_ranges_from_the_fermi_level": {"−1.5 to 0 eV": 1.06, "−0.3 to 0 eV": 1.01, "0 to 0.3 eV": 0.89, "0 to 1.5 eV": 0.98}, "shares_at_the_fermi_level_percent": {"Ir 5d": 63, "Co 3d": 19, "Fe 3d": 11, "the rest": 7}, "states_at_the_fermi_level_per_eV_per_atom_of_its_element": {"Fe 3d": 0.67, "Co 3d": 1.11, "Ir 5d": 0.94}}, "structure": {"cell": {"a": 2.703, "b": 13.758, "c": 8.673}, "sites": [["Fe", "4a", 0, 0.1714, 0], ["Co", "4a", 0, 0.2788, 0.2574], ["Ir", "4a", 0, 0.0571, 0.7584], ["Ir", "4a", 0, 0.1685, 0.507], ["Ir", "4a", 0, 0.3816, 0.7547], ["Ir", "4a", 0, 0.4941, 0.5084]], "relaxed_in": "r²SCAN", "starting_structure": "a calculated one from the Alexandria database"}, "ground_state": {"method": "r²SCAN", "program": "our DFT code", "energy_above_hull_meV_per_atom": 78, "magnetic_order": "antiferromagnetic"}, "notes_on_the_results": {"notes": ["Within 1.5 eV of the Fermi level the density of states, per eV and atom and averaged over about 0.1 eV, is highest (1.29) at the upper end of that range. Within 1.5 eV of the Fermi level it is lowest (0.82) at +0.30 eV."]}, "run_times": {"this_property": ["Our DFT code, r²SCAN single point with density of states (24 atoms, 156 k-points, 960-point k-mesh for the density of states, spin-polarised): 12 min on 16 vCPUs (Intel Xeon)."]}}